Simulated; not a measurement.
{"formula": "Hf2ON2", "space_group": "I4/mmm", "property": "point defect", "of": {"defect": "N on O's site"}, "method": {"name": "HSE06 supercell at one k-point, with the atoms held where r²SCAN left them after a search in PBEsol, and corrected for its size", "program": "VASP 6.6.1, with our DFT code for the band gap and the permittivities, and pydefect 0.10.1 for the correction", "known_error": "This sort of defect wasn't checked systematically, but donors' levels deeper than 0.1 eV were 0.3 eV from measured ones on average, and anion vacancies' 0.5 eV."}, "notes": ["Charges from +1 to −1 were calculated, in a supercell of 60 atoms whose images lie 10.9 Å apart. There, at one mean-value k-point, away from Γ, VASP relaxed seven defect structures with PBEsol, and then, with r²SCAN, the best at each charge that the defect held. A relaxation stops, often at its first step in the second functional, once it is predicted to gain under 4 meV more in the first or 8 meV in the second, and that gain is counted. One that runs out of steps may have up to 50 meV left. The size correction (after Kumagai and Oba) uses a static permittivity of 6.4 to 15.0 by axis.", "Only the nearest neighbours are listed, so longer bonds may be left out.", "The remaining notes are on the crystal's structure and ground state.", "The gap in r²SCAN is typically 20 to 30% too narrow, by our tests."], "caution": "Some of these results are doubtful; see the notes after them.", "values": {"host_band_gap_eV": 3.02, "stable_charges": [0, -1], "transition_levels": [{"charges": "0/-1", "above_valence_band_eV": 0.98, "below_conduction_band_eV": 2.04}]}, "structure": {"cell": {"a": 3.991, "c": 10.852}, "sites": [["Hf", "4e", 0, 0, 0.179], ["O", "2a", 0, 0, 0], ["N", "4d", 0, 0.5, 0.25]], "relaxed_in": "r²SCAN", "starting_structure": "a calculated one from the Open Quantum Materials Database"}, "ground_state": {"method": "r²SCAN", "program": "our DFT code", "energy_above_hull_meV_per_atom": 46, "magnetic_order": "none"}, "notes_on_the_results": {"notes": ["VASP then ran HSE06 on two of the defect's structures and on the perfect cell, with the atoms held. Those are the states that were stable in r²SCAN or might become so, and the hybrid hasn't tested any other charge. The valence-band top is the perfect cell's highest level, moved by r²SCAN's step from its k-point to the true top, and the gap of 3.0 eV is HSE06's by our DFT code. These values leave out spin–orbit coupling, which hardly changes the ground state's gap.", "As the Fermi level rises through the gap, the defect's charge goes from 0 to −1. (0/−1) lies 0.98 eV above the valence-band top and 2.04 eV below the conduction-band bottom. No positive state was found to be stable in the gap.", "Counting from the valence-band top, the study from r²SCAN's energies, in the same gap, has (0/−1) at 0.87 eV.", "At a charge of −1, it has 2 Hf at 1.93 Å, where O had 2 Hf at 1.94 Å. At a charge of 0, with one unpaired electron and 87% of the atoms' spin on one N, it has 2 Hf at 2.03 Å, where O had 2 Hf at 1.94 Å.", "HSE06 often makes so wide a gap too narrow, by a few tenths of an eV or, in the widest, by over 2 eV, so levels may lie further from one edge or both than is given, and one just inside the true gap may be missed.", "The remaining notes are on the crystal's structure and ground state.", "The crystal's relaxation began in space group C2/m with 5 atoms in the primitive cell, and ended within 0.03 Å of the higher symmetry of space group I4/mmm.", "The crystal lies 46 meV per atom above another structure of this formula, one from the Materials Project in space group P1."]}, "run_times": {"this_property": ["Our DFT code, r²SCAN single point, 2 runs (5 atoms): 4 s (128 k-points) and 6 s (512 k-points) on 4 vCPUs (AMD EPYC).", "Our DFT code, HSE06 single point with band energies (5 atoms, 128 k-points, bands at 5 k-points): 42 s on 16 vCPUs (AMD EPYC).", "Our DFT code, r²SCAN single point with band energies (5 atoms, 243 k-points, bands at 4 k-points): 5 s on 4 vCPUs (AMD EPYC).", "Our DFT code, r²SCAN DFPT Γ-point phonons, permittivity and Born charges with their ground state (5 atoms, 192 k-points, 768-point k-mesh for the field's response in a reduced basis, 2,160-point k-mesh for the sum of the electric susceptibility): 2.3 min on 16 vCPUs (AMD EPYC).", "pydefect, finite-size charge corrections, 8 runs: 2 to 3 s each on 4 vCPUs, summing to 18 s.", "Its runs, timed or not, include those on the perfect crystal, and the semilocal search for the defect's structures."]}}